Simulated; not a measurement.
{"formula": "MnSbSe2Cl", "space_group": "C2/m", "property": "electric field gradients and quadrupole couplings", "method": {"name": "r²SCAN+rVV10", "program": "dft", "known_error": "In our tests on 74 crystals, none a known magnet or with a U, 83 quadrupole couplings lay typically 10% from the measured ones, but small ones can be far off, and in four salts with nearly degenerate d orbitals Fe's Mössbauer splittings were mostly 1.6 to 3 times too large."}, "notes": ["The gradients are for atoms at rest. Vzz is the tensor's principal value of largest size. A coupling is the size of eQVzz/h, for the isotope's tabulated quadrupole moment Q (Stone, IAEA, INDC(NDS)-0833, 2021). A site's number counts its element's sites in the structure's order.", "Spin–orbit coupling is left out, which can move the gradients at and beside Sb. In our tests it moved some heavy elements' by next to nothing, and Bi's in Bi₂Se₃ by over half.", "The gradients are those of the magnetic state, whose order, uneven filling of the orbitals or slight distortion can give a site a gradient or an asymmetry that the structure's symmetry forbids. Where it makes a site's atoms differ, the largest is given. An NQR line leaves out the hyperfine field of that order, which would split it.", "The remaining notes are on the crystal's structure and ground state.", "Without a U, the gap in r²SCAN+rVV10 of a compound with moments on an open d shell can be several times too narrow.", "r²SCAN+rVV10 can choose the wrong magnetic order, or give one to a crystal that really has none."], "values": {"sites": {"Mn1": {"Vzz_1e21_V_per_m2": -1.54, "asymmetry": 0.36, "isotope": "55Mn", "quadrupole_coupling_size_MHz": 12.2, "highest_NQR_line_MHz": 3.58}, "Mn2": {"Vzz_1e21_V_per_m2": -1.92, "asymmetry": 0.01, "isotope": "55Mn", "quadrupole_coupling_size_MHz": 15.3, "highest_NQR_line_MHz": 4.59}, "Sb": {"Vzz_1e21_V_per_m2": -16.7, "asymmetry": 0.09, "isotope": "121Sb", "quadrupole_coupling_size_MHz": 219, "highest_NQR_line_MHz": 65.5}, "Se1": {"Vzz_1e21_V_per_m2": -20.2, "asymmetry": 0.06}, "Se2": {"Vzz_1e21_V_per_m2": 21.3, "asymmetry": 0.31}, "Cl": {"Vzz_1e21_V_per_m2": -6.06, "asymmetry": 0.78, "Vzz_axis": "at 87° to its shortest bond (to Mn)", "isotope": "35Cl", "quadrupole_coupling_size_MHz": 12.0, "highest_NQR_line_MHz": 6.56}}}, "structure": {"cell": {"a": 12.938, "b": 3.887, "c": 9.795, "beta": 92.41}, "sites": [["Mn", "2a", 0, 0, 0], ["Mn", "2c", 0, 0, 0.5], ["Sb", "4i", 0.2819, 0, 0.3032], ["Se", "4i", 0.0787, 0, 0.7501], ["Se", "4i", 0.3632, 0, 0.5533], ["Cl", "4i", 0.3807, 0, 0.9278]], "relaxed_in": "r²SCAN+rVV10", "starting_structure": "a calculated one, made by putting other elements into a structure from the Materials Project or the Crystallography Open Database and relaxing it with the learned potential PET-OMat"}, "ground_state": {"method": "r²SCAN+rVV10", "program": "dft", "energy_above_hull_meV_per_atom": 10, "magnetic_order": "antiferromagnetic"}, "notes_on_the_results": {"notes": ["By Löwdin's projections, Cl's p orbital along the axis of Vzz holds 1.94 electrons, and the two across it 1.85 each on average. These counts move charge from anions to cations, so they compare only between sites with like neighbours, and to about 0.03 electron. In our tests an imbalance of under 0.2 electron followed the gradient poorly."]}, "run_times": {"this_property": ["r²SCAN+rVV10 single point with electric field gradients (20 atoms, 80 k-points, spin-polarised): 48 s on 16 vCPUs (Intel Xeon).", "r²SCAN+rVV10 single point (20 atoms, 80 k-points, spin-polarised): 77 s on 16 vCPUs (Intel Xeon).", "Together these used 33 vCPU-minutes."]}}